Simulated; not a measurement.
{"formula": "Pa2MgSb2N2", "space_group": "C2/m", "property": "orbital make-up of the electronic states", "method": {"name": "r²SCAN, with Löwdin's projections of the states", "program": "our DFT code", "known_error": "In our tests on 61 crystals, our DFT code and VASP agreed within 0.05 eV on a centre and 1 point on a share nine times in ten, but another choice of orbitals often changes a share by 10 to 60% of itself, and typically moves a centre by 0.1 eV, or by 0.3 for an early metal's d and 0.7 for a metal's p."}, "notes": ["Our DFT code projects the states on free atoms' orbitals, made orthogonal by Löwdin's method, and our own script averages over energy, so counts and shares are approximate.", "A shell's centre is the mean energy of the middle 80% of its filled states, over all its element's atoms, and its marks are the means around their 10% and 90% points. Its count includes its share of the bonds, so a formally empty shell has one too.", "What a shell has below the lowest energy that is counted, as in the 2s bands of N, O and F, is left out, so its count can be short.", "Energies are from the valence-band top, and states are counted down to −12 eV, or −17 for Sb 5s. A shell may have gaps between its marks, so its centre is a mean and needn't be a level. Weight in a distant band can pull a mark far out, and the centre too.", "In reality the 5f states of Pa are much changed by spin–orbit coupling and by correlation, which are left out, so their figures are only a rough guide.", "The shares of the highest filled and the lowest empty state are means over any states that are degenerate with them. Those within 0.3 eV can differ, since a flatter band nearby can outweigh that state.", "The rest of the states lies in shells that aren't named, such as most elements' outer s, or in no orbital, as between the atoms. Most metals' empty p shells aren't projected on, so their neighbours' counts and shares take in part of that weight.", "The d shell of Pa is wide enough to take in part of the neighbours' states, so its weight in the filled states can be too high.", "These states are calculated without spin–orbit coupling, which would split Sb 5p, and could mix or swap the make-up of the band edges.", "The remaining notes are on the crystal's structure and ground state.", "Few compounds of Pa have been made, so a missing competing phase is likelier than usual.", "The ground state's two gaps alone don't show whether spin–orbit coupling has inverted the bands."], "caution": "The crystal's structure or ground state is in some doubt; see the notes after the results.", "structure": {"cell": {"a": 11.583, "b": 3.939, "c": 7.416, "beta": 122.72}, "sites": [["Pa", "4i", 0.1946, 0, 0.7683], ["Mg", "2a", 0, 0, 0], ["Sb", "4i", 0.4305, 0, 0.6561], ["N", "4i", 0.2074, 0, 0.08]], "relaxed_in": "r²SCAN", "starting_structure": "a calculated one from the Alexandria database"}, "values": {"filled_shells": {"Pa 6d": {"electrons_per_atom": 2.3, "centre_eV": -4.16, "lower_mark_eV": -8.1, "upper_mark_eV": -1.3}, "Pa 5f": {"electrons_per_atom": 1.6, "centre_eV": -2.31, "lower_mark_eV": -4.8, "upper_mark_eV": -0.6}, "Sb 5s": {"electrons_per_atom": 1.5, "centre_eV": -9.25, "lower_mark_eV": -10.0, "upper_mark_eV": -6.4}, "Sb 5p": {"electrons_per_atom": 3.7, "centre_eV": -2.26, "lower_mark_eV": -4.6, "upper_mark_eV": -0.8}, "N 2p": {"electrons_per_atom": 3.8, "centre_eV": -4.24, "lower_mark_eV": -5.4, "upper_mark_eV": -2.5}}, "shares_within_0.3_eV_of_the_valence_band_top_percent": {"Sb 5p": 45, "Pa 5f": 42, "Pa 6d": 5, "N 2p": 3, "Sb 5s": 1, "the rest": 4}, "shares_within_0.3_eV_of_the_conduction_band_bottom_percent": {"Pa 5f": 81, "Pa 6d": 14, "Sb 5p": 1, "N 2p": 1, "the rest": 3}, "shares_of_the_highest_filled_state_percent": {"Pa 5f": 50, "Sb 5p": 40, "Pa 6d": 3, "N 2p": 2, "the rest": 4}, "shares_of_the_lowest_empty_state_percent": {"Pa 5f": 78, "Pa 6d": 19, "N 2p": 1, "the rest": 2}}, "ground_state": {"method": "r²SCAN", "program": "our DFT code", "energy_above_hull_meV_per_atom": 39, "magnetic_order": "none"}, "notes_on_the_results": {"notes": ["The remaining notes are on the crystal's structure and ground state.", "In r²SCAN, a gap as narrow as this crystal's is often half the real one, or less."]}, "run_times": {"this_property": ["Our DFT code, r²SCAN single point with density of states (7 atoms, 9×9×9 k-mesh, 16×16×16 k-mesh for the density of states): 73 s on 16 vCPUs (Intel Xeon)."]}}